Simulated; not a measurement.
{"formula": "CaSn(CO3)2", "space_group": "R-3", "property": "relaxed structure and formation energy", "method": {"name": "r²SCAN", "program": "our DFT code", "known_error": "On oxides and halides in our tests, it missed measured formation enthalpies by 0.07 eV per atom and volumes by 1% on average. Its competing phases and elements may have used any of our builds. Put on one zero, their energies agreed within 0.13 meV per atom in nine of ten, but about one magnetic run in fifty ended in another state."}, "notes": ["The values with spin–orbit coupling rest on a further run, with no atom moved. All the others leave it out.", "The hull is built from a list of measured and predicted phases of these elements, in the same method. Most of those were relaxed by a learned potential and then loosely by DFT, which in a few left the potential's cell as it was.", "Our list of phases has no other structure of this formula, so none was compared.", "The gap in r²SCAN is typically 20 to 30% too narrow, by our tests."], "caution": "Some of these results are doubtful; see the notes after them.", "values": {"formation_energy_eV_per_atom": -1.87, "energy_above_hull_meV_per_atom": 112, "cohesive_energy_eV_per_atom": 5.63, "band_gap_eV": 3.97, "gap_is_direct": false, "least_direct_gap_eV": 4.03, "density_g_per_cm3": 3.52, "volume_Å3_per_atom": 13.16, "magnetic_order": "none", "formation_energy_with_spin_orbit_eV_per_atom": -1.867, "band_gap_with_spin_orbit_eV": 3.92, "least_direct_gap_with_spin_orbit_eV": 3.98, "dimensions_of_bonding": 3, "is_polar": false, "nearest_neighbours_Å": {"C–O": 1.29, "Ca–O": 2.34, "Sn–O": 2.53}, "neighbours": {"Ca": "6 O at 2.34 Å [CaO₆ octahedron]", "Sn": "6 O at 2.53 Å [SnO₆ octahedron]", "C": "3 O at 1.29 Å", "O": "1 C at 1.29 Å, 1 Ca at 2.34 Å and 1 Sn at 2.53 Å"}, "lowest_mixture_of_other_formulas": [{"formula": "CaCO3", "space_group": "R-3c", "share_of_atoms": 0.5, "formation_energy_eV_per_atom": -2.433, "structure_is_from": "the Materials Project"}, {"formula": "SnO2", "space_group": "P4_2/mnm", "share_of_atoms": 0.3, "formation_energy_eV_per_atom": -1.869, "structure_is_from": "the Materials Project"}, {"formula": "CO2", "space_group": "Pa-3", "share_of_atoms": 0.15, "formation_energy_eV_per_atom": -1.365, "structure_is_from": "the Materials Project"}, {"formula": "C", "share_of_atoms": 0.05}], "energy_above_that_mixture_meV_per_atom": 112}, "structure": {"cell": {"a": 5.108, "c": 17.47}, "sites": [["Ca", "3a", 0, 0, 0], ["Sn", "3b", 0, 0, 0.5], ["C", "6c", 0, 0, 0.2528], ["O", "18f", 0.0253, 0.2637, 0.7474]], "relaxed_in": "r²SCAN", "before_relaxation": {"source": "a calculated one from the Alexandria database", "space_group": "R-3", "cell": {"a": 5.159, "c": 17.726}, "sites": [["Ca", "3a", 0, 0, 0], ["Sn", "3b", 0, 0, 0.5], ["C", "6c", 0, 0, 0.253], ["O", "18f", 0.0237, 0.2631, 0.7473]]}}, "repeats": [{"of": "relaxation and ground state", "report": ["VASP relaxed CaSn(CO₃)₂ again in r²SCAN, from our DFT code's structure but with its own starting spins, with VASP's own PAW files and energies of the elements. Our DFT code's values are in brackets.", "It has space group R-3, with a = 5.106 Å (5.108 Å), c = 17.491 Å (17.470 Å), and no atom shifted by more than 0.003 Å within the cell.", "Formation energy: −1.873 eV per atom (−1.870).", "Volume: 13.16 Å³ per atom (13.16).", "Gap: 3.98 eV (3.97)."], "run_times": {"this_calculation": ["The learned potential PET-OMat, finite-difference Hessian to precondition DFT's relaxation, 2 runs (10 atoms): 11 s each on 4 vCPUs (AMD EPYC)."]}}], "notes_on_the_results": {"notes": ["A learned potential took the relaxation's first steps, and DFT finished it. Its relaxation looked for no distortion of lower symmetry, except any that an order of spins or orbitals brings. A separate calculation of its harmonic phonons, in the same method, gave an imaginary mode. That may mean that the crystal would distort at 0 K. These values are for the structure as given.", "Through its 6 O, Ca shares corners with 6 Sn and 6 C. Through its 6 O, Sn shares corners with 6 Ca and 6 C. Through its 3 O, C shares corners with 3 Ca and 3 Sn.", "The formation energy is relative to fcc Ca, grey Sn, graphite and O₂ molecules.", "No moments survive from a start with parallel spins.", "The band gap is indirect, from a point near k = (0.24, 0.19, 0.69) to the zone-boundary point k = (0.5, 0, 0.5). The least direct gap lies at the zone-boundary point k = (0.5, 0, 0.5). Here k is in the reciprocal axes of the conventional cell."]}, "run_times": {"relaxation_and_ground_state": ["The learned potential PET-MAD, first guess at the structure, which DFT may not use (10 atoms): 15 s on 4 vCPUs (Intel Xeon).", "Our DFT code, r²SCAN single point, 2 runs (10 atoms): 6 s (4×4×4 k-mesh) and 8 s (81 k-points, spin-polarised) on 4 vCPUs (AMD EPYC).", "Our DFT code, r²SCAN relaxation (10 atoms, 81 k-points, 7 steps): 9 s on 4 vCPUs (AMD EPYC).", "Our DFT code, r²SCAN relaxation (10 atoms, 320 k-points, 2 steps): 5 s on 16 vCPUs (AMD EPYC).", "Our DFT code, r²SCAN single point with band energies, 3 runs (10 atoms, 81 k-points): from 8 s (bands at 38 k-points) to 15 s (bands at 92 k-points) on 4 vCPUs (AMD EPYC), summing to 33 s.", "Our DFT code, r²SCAN+SOC single point with band energies (10 atoms, 4×4×4 k-mesh, bands at 10 k-points): 6 s on 16 vCPUs (Intel Xeon).", "Together these used 7.7 vCPU-minutes."]}}